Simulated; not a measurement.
{"formula": "HfNb2Mo", "space_group": "P4/mmm", "property": "optical response and colour of a metal", "method": {"name": "r²SCAN", "program": "dft", "known_error": "In our tests on 21 metals, its reflectance near 633 nm missed the measured one by 4 percentage points in the median, but by 19 to 28 in copper, TiN and AuAl₂, and in an earlier test by 38 in VN."}, "notes": ["The spectrum is that of independent particles, without local fields or spin–orbit coupling. The free electrons' damping isn't calculated, but taken as 0.1 eV. The transitions between bands are smeared by 0.1 eV, and their lifetimes, which would smooth peaks and dips, are left out.", "A reflectance is a flat surface's at normal incidence, and the colour is that of its mirror reflection in daylight. They and ε are means over polarisations. The film is free-standing and has that mean ε, and the sunlight is AM1.5G. The sphere is far smaller than the wavelength, and a value for a range is a mean over photon energy.", "The lowest plasmon is taken as the first energy at which ε₁ rises through zero with an ε₂ under 2, or under 5 if that zero is sharp. The strongest peak of energy loss can lie far higher. Over 8 eV ε₁ often grazes zero, so the plasmon can be many eV wide, and another zero could have counted. Its energy hasn't been tested against measurement."], "values": {"unscreened_plasma_energy_of_free_electrons_eV": 6.22, "least_unscreened_plasma_energy_over_polarisations_eV": 5.37, "polarisation_of_plasmon_and_onset": "across c", "lowest_plasmon_eV": 13.23, "interband_onset_eV": null, "reflectance_percent": {"450 nm": 57, "550 nm": 58, "633 nm": 61, "650 nm": 62}, "permittivity_at_633_nm": {"ε1": -2.8, "ε2": 28}, "interband_ε2": {"0.5 eV": 89, "0.75 eV": 44, "1 eV": 28, "1.25 eV": 23, "1.5 eV": 24, "2 eV": 27, "3 eV": 19, "5 eV": 17}, "plasmonic_quality_−ε1/ε2_at_633_nm": 0.1, "colour_CIELAB": {"L*": 81, "a*": 2, "b*": 2, "C*": 3}, "sunlight_absorbed_by_an_opaque_piece_percent": 35, "daylight_through_a_10_nm_film_percent": 17, "width_of_hyperbolic_range_eV": 0.0, "absorption_of_a_small_sphere_in_water_um2_per_um3": {"400 to 700 nm": 12, "700 to 1350 nm": 4.4}, "mean_interband_ε2_from_800_to_2500_nm": 37}, "structure": {"cell": {"a": 3.25, "c": 6.943}, "sites": [["Hf", "1a", 0, 0, 0], ["Nb", "2h", 0.5, 0.5, 0.2774], ["Mo", "1b", 0, 0, 0.5]], "relaxed_in": "r²SCAN", "starting_structure": "a calculated one from the Alexandria database"}, "ground_state": {"method": "r²SCAN", "program": "dft", "energy_above_hull_meV_per_atom": 58, "magnetic_order": "none"}, "notes_on_the_results": {"notes": ["The free electrons' plasma energy is 6.22 eV (6.6 across c and 5.4 along c). The plasmon is given for light polarised across c, where the crystal conducts best. With the transitions between bands, the lowest plasmon lies at 13.23 eV, where that polarisation's ε₁ rises through zero and ε₂, with the free electrons' part, is 1.4.", "Up to 8 eV, the mean ε₂ of the transitions between bands has a local peak of 31 at 1.8 eV. For light polarised across c, the ε₂ of the transitions between bands is already over 1 at 0.3 eV, the lowest energy that is looked at, so no onset is given. A clear window, in which it stays under 1 just above the plasmon, is looked for only where the plasmon lies under 5 eV.", "At 633 nm, by axis, ε is −5.5 + 26i across c and 2.5 + 33i along c.", "The absorption of a small sphere of it in water has no strong, clear peak between 0.5 and 5 eV, but rises to 30 μm² per μm³ by 5 eV. The sphere's plasmon needs ε₁ near −3.5 and a small ε₂.", "From 1.26 eV to 2.40 eV, ε₁ is negative for one polarisation and positive for another, and that is the widest of several such stretches. But to count as hyperbolic it has to be larger in size than ε₂ in both, and no such range is 0.05 eV wide. Within that stretch it comes nearest at 1.36 eV, where ε is −13 + 29i across c and 7.8 + 17i along c.", "The remaining notes are on the crystal's structure and ground state.", "Another structure of this formula, one from Alexandria in space group Immm, lies 38 meV per atom below the crystal."]}, "run_times": {"this_property": ["r²SCAN single point with independent-particle optics (4 atoms, 784 k-points, 196-point k-mesh for the optics, 78 bands, k·p interpolation between the k-points): 49 s on 4 vCPUs (Intel Xeon)."]}}